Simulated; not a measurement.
{"formula": "Cs3SrGe2Cl9", "space_group": "P-3m1", "property": "spin–orbit splittings at the band edges", "method": {"name": "r²SCAN with spin–orbit coupling", "program": "dft", "known_error": "In our tests on 11 semiconductors with no atom heavier than tellurium, r²SCAN's split-off energies were typically 5% under the measured ones (in Carrier and Wei, arXiv:cond-mat/0403409), while its gaps are usually too narrow, and its spin splittings have had only one test against measurement (Sakano et al., arXiv:1205.3005)."}, "notes": ["The bands, and so the gap, were made self-consistent with spin–orbit coupling, with no atom moved.", "The crystal has an inversion, which with time reversal keeps every level twofold, so no band's spins are split.", "The remaining notes are on the crystal's structure and ground state.", "The gap of a halide in r²SCAN+rVV10 is typically 25 to 35% too narrow, by our tests."], "values": {"r²SCAN_gap_without_the_coupling_eV": 2.79, "r²SCAN_gap_with_the_coupling_eV": 2.73, "valence_top_at": "Γ", "conduction_bottom_at": "Γ", "valence_spin_splitting_meV": 0, "valence_spin_splitting_coefficient_α_eV_Å": 0, "conduction_split_off_energy_eV": 0.19, "conduction_spin_splitting_meV": 0, "conduction_spin_splitting_coefficient_α_eV_Å": 0}, "structure": {"cell": {"a": 7.594, "c": 9.314}, "sites": [["Cs", "1a", 0, 0, 0], ["Cs", "2d", "1/3", "2/3", 0.3257], ["Sr", "1b", 0, 0, 0.5], ["Ge", "2d", "1/3", "2/3", 0.8425], ["Cl", "3e", 0.5, 0, 0], ["Cl", "6i", 0.1737, 0.8263, 0.6754]], "relaxed_in": "r²SCAN+rVV10", "starting_structure": "a calculated one from the Alexandria database"}, "ground_state": {"method": "r²SCAN+rVV10", "program": "dft", "energy_above_hull_meV_per_atom": 39, "magnetic_order": "none"}, "notes_on_the_results": {"notes": ["Without the coupling, the conduction edge at Γ has three levels within 166 meV. With it, the second pair of levels there lies 201 meV higher than the first, and the third 282 meV higher. That fits one threefold level which the crystal field has split, with a split-off energy of 188 meV, though the levels' orbitals weren't examined.", "Without the coupling, the valence edge isn't a threefold level that lies clear of the other bands, so it gets no split-off energy."]}, "run_times": {"this_property": ["r²SCAN single point, 2 runs (15 atoms): 14 s (18 k-points) and 18 s (100 k-points) on 4 vCPUs (Intel Xeon).", "r²SCAN single point with band energies, 2 runs (15 atoms, 18 k-points): 16 s (bands at 3 k-points) and 23 s (bands at 24 k-points) on 4 vCPUs (Intel Xeon).", "r²SCAN+SOC single point with band energies (15 atoms, 18 k-points, with a search for the band edges over many further k-points): 6 s on 16 vCPUs (AMD EPYC).", "Together these used 6.3 vCPU-minutes."]}}